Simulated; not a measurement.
{"formula": "MgAl2O4", "space_group": "Fd-3m", "property": "point defect", "of": {"defect": "Al on Mg's site"}, "method": {"name": "HSE06 supercell at one k-point, with the atoms relaxed from where r²SCAN left them after a search in PBEsol, and corrected for its size, with r²SCAN's changes of energy in a larger supercell of 182 atoms", "program": "VASP 6.6.1, with our DFT code for the band gap and the permittivities, and pydefect 0.10.1 for the correction", "known_error": "This sort of defect wasn't checked systematically, but donors' levels deeper than 0.1 eV were 0.3 eV from measured ones on average, and anion vacancies' 0.5 eV; those tests had no larger supercell and no relaxation in the hybrid."}, "notes": ["Charges from +1 to −1 were calculated, in a supercell of 84 atoms whose images lie 9.9 Å apart. There, at one mean-value k-point, away from Γ, VASP relaxed seven defect structures with PBEsol, and then, with r²SCAN, the best at each charge that the defect held. A relaxation stops, often at its first step in the second functional, once it is predicted to gain under 4 meV more in the first or 8 meV in the second, and that gain is counted. One that runs out of steps may have up to 50 meV left. The size correction (after Kumagai and Oba) uses a static permittivity of 7.9.", "A DX centre isn't ruled out, since the search has missed that deep state of charge −1 in other such donors. Only the nearest neighbours are listed, so longer bonds may be left out.", "The remaining notes are on the crystal's structure and ground state.", "The gap in r²SCAN is typically 20 to 30% too narrow, by our tests."], "caution": "Some of these results are doubtful; see the notes after them.", "structure": {"origin_choice": 2, "cell": {"a": 8.085}, "sites": [["Mg", "8a", 0.125, 0.125, 0.125], ["Al", "16d", 0.5, 0.5, 0.5], ["O", "32e", 0.2636, 0.2636, 0.2636]], "relaxed_in": "r²SCAN", "starting_structure": "a measured one from the Crystallography Open Database"}, "values": {"host_band_gap_eV": 7.18, "stable_charges": [1, 0], "further_charges_may_be_stable": true, "transition_levels": [{"charges": "+1/0", "above_valence_band_eV": 7.09, "below_conduction_band_eV": 0.09, "kind": "shallow donor"}]}, "ground_state": {"method": "r²SCAN", "program": "our DFT code", "energy_above_hull_meV_per_atom": 0, "magnetic_order": "none"}, "notes_on_the_results": {"notes": ["VASP then relaxed the perfect cell and two of the defect's structures in HSE06, on the same lattice. The perfect cell's atoms hardly moved. The valence-band top is the perfect cell's highest level, moved by r²SCAN's step from its k-point to the true top, and the gap of 7.2 eV is HSE06's by our DFT code.", "With r²SCAN, VASP also relaxed the states that are stable or nearly so in a larger supercell, of 182 atoms whose images lie 12.8 Å apart, and corrected them likewise. That changed their energies by −0.02 eV at +1. HSE06 wasn't run in that cell, and its energies at those charges are given the same changes.", "As the Fermi level rises through the gap, the defect's charge goes from +1 to 0. (+1/0) is shallow: no deeper state of its electron was found, and a hydrogen-like model with a calculated band mass of 0.4 free-electron masses binds it by roughly 0.086 eV. No negative state was found to be stable in the gap.", "Counting from the valence-band top, the study from r²SCAN's energies, in the same gap, has (+1/0) shallow, about 0.086 eV from the conduction-band bottom by a hydrogen-like model.", "At a charge of +1, it has 4 O at 1.80 Å, where Mg had 4 O at 1.94 Å.", "In HSE06 some of the charge is in a band at a charge of 0, so that state is left out.", "The defect's own relaxation in HSE06 gained 0.00 eV at +1.", "These further numbers aren't settled. A state at a charge of 0 isn't counted, since some of the charge is in a band. If it is counted, then by HSE06's own states, at +1 and 0, (+1/0) lies 0.28 eV inside the conduction band. The energy of so spread an electron depends on the cell. At its one k-point, the perfect crystal's lowest empty level lies 0.79 eV above the conduction-band bottom, and the electron gains up to 0.17 eV by exchange with itself.", "A shallow level's depth isn't the hybrid's own, since the model takes its mass and permittivity from the study in r²SCAN. HSE06 often makes so wide a gap too narrow, by a few tenths of an eV or, in the widest, by over 2 eV, so levels may lie further from one edge or both than is given, and one just inside the true gap may be missed."]}, "run_times": {"this_property": ["Our DFT code, r²SCAN single point (14 atoms, 4×4×4 k-mesh): 5 s on 4 vCPUs (AMD EPYC).", "Our DFT code, HSE06 single point with band energies (14 atoms, 4×4×4 k-mesh, bands at 1 k-point): 14 s on 16 vCPUs (AMD EPYC).", "Our DFT code, r²SCAN single point with band energies (14 atoms, 5×5×5 k-mesh, bands at 4 k-points): 4 s on 4 vCPUs (AMD EPYC).", "Our DFT code, r²SCAN DFPT Γ-point phonons, permittivity and Born charges with their ground state (14 atoms, 4×4×4 k-mesh, 4×4×4 k-mesh for the density and further k-points of its own for the field's response): 30 s on 4 vCPUs (AMD EPYC).", "pydefect, finite-size charge corrections, 11 runs: 1 to 3 s each on 4 vCPUs (AMD EPYC), summing to 23 s.", "Its runs, timed or not, include those on the perfect crystal, and the semilocal search for the defect's structures."]}}